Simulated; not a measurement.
{"formula": "Rb2AgNbS4", "space_group": "Fddd", "property": "point defect", "of": {"defect": "Yb on Ag's site"}, "method": {"name": "r²SCAN+rVV10 supercell at one k-point, searched from several starting structures in PBEsol, corrected for its size, and set against HSE06's band edges", "program": "VASP 6.6.1, with our DFT code for the band edges and the permittivity, and pydefect 0.10.1 for the correction", "known_error": "Levels of a 4f shell weren't checked against measurement, but in r²SCAN Eu's lay 1.1 and 2.9 eV nearer the valence band, in two crystals, than an empirical model of spectra puts them; formation energies were 0.5 eV off for Schottky and Frenkel pairs, nearly all in halides, and a like calculation of neutral oxygen vacancies was 0.8 eV off."}, "notes": ["Charges from +2 to −1 were calculated, in a supercell of 48 atoms whose images lie 11.1 Å apart. There, at one mean-value k-point, away from Γ, VASP relaxed 13 defect structures with PBEsol, and then, with r²SCAN+rVV10, the best at each charge that the defect held. A relaxation stops, often at its first step in the second functional, once it is predicted to gain under 4 meV more in the first or 8 meV in the second, and that gain is counted. One that runs out of steps may have up to 50 meV left. The size correction (after Kumagai and Oba) uses a static permittivity of 5.6 to 7.9 by axis.", "Only the nearest neighbours are listed, so longer bonds may be left out.", "The remaining notes are on the crystal's structure and ground state.", "r²SCAN+rVV10 puts Cu's and Ag's filled d levels too high, so such a compound's gap is typically 0.6 to 1.1 eV too narrow, and can close."], "caution": "Some of these results are doubtful; see the notes after them.", "structure": {"origin_choice": 2, "cell": {"a": 5.906, "b": 13.459, "c": 23.266}, "sites": [["Rb", "16g", 0.125, 0.125, 0.4443], ["Ag", "8a", 0.125, 0.125, 0.125], ["Nb", "8b", 0.125, 0.125, 0.625], ["S", "32h", 0.0917, 0.2737, 0.9322]], "relaxed_in": "r²SCAN+rVV10", "starting_structure": "a measured one from the Crystallography Open Database"}, "values": {"stable_charges": null, "transition_levels": null, "formation_energy_with_fermi_level_at_valence_band_top_eV": null, "formation_energy_with_fermi_level_in_mid_gap_eV": null}, "ground_state": {"method": "r²SCAN+rVV10", "program": "our DFT code", "energy_above_hull_meV_per_atom": 0, "magnetic_order": "none"}, "notes_on_the_results": {"notes": ["The band edges are HSE06's, by our DFT code, 3.1 eV apart. Aligned by the mean electrostatic potential, HSE06's valence-band top lies 0.38 eV below r²SCAN+rVV10's, and its conduction-band bottom 0.31 eV above r²SCAN+rVV10's, whose gap is 2.45 eV with the supercell's settings. Unless it is said below, a deep level stays put while those edges move, so its depth changes by that edge's shift.", "The defect's levels aren't settled, since at a charge of +2, +1 and −1 a run didn't finish or didn't settle.", "The study goes on without counting those runs of the defect, so none of the numbers below is settled. That leaves no calculated state at a charge of +2, though one there may be stable. It may lie far lower, so any formation energy below may be far too high, and any charge beyond those that were calculated is a guess. As the Fermi level rises through the gap, the defect's charge goes from +1 to 0, then −1. (+1/0) lies 1.71 eV above the valence-band top and 1.42 eV below the conduction-band bottom. (0/−1) lies 2.87 eV above the valence-band top and 0.26 eV below the conduction-band bottom.", "At a charge of +1, it has 4 S at 2.60 Å and 2 Nb at 3.17 Å, where Ag had 4 S at 2.54 Å and 2 Nb at 2.95 Å. At a charge of 0, with one unpaired electron and 94% of the atoms' spin on two Nb and one Yb, it has 4 S at 2.60 Å and 2 Nb at 3.11 Å, where Ag had 4 S at 2.54 Å and 2 Nb at 2.95 Å. At a charge of −1, it has 4 S at 2.61 Å and 2 Nb at 3.04 to 3.10 Å, where Ag had 4 S at 2.54 Å and 2 Nb at 2.95 Å.", "Formation energy, not settled: 2.82 eV with the Fermi level in mid-gap (1.26 eV at the valence-band top and 2.71 eV at the conduction-band bottom), under the conditions of growth that favour the defect most, with chemical potentials, counted from the elements at 0 K, of −4.77 eV for Yb and 0.00 eV for Ag, in equilibrium with elemental Ag, solid Rb₃NbS₄ from the Materials Project, solid RbNb₂S₄ (structure by analogy) and solid RbYb₂S₃ (structure by analogy).", "At a charge of 0 the defect can capture a hole from the valence-band top, which frees 1.71 eV. Its luminescence isn't settled, since its levels aren't, so these numbers are only for information. The atoms then move, by 1.8 amu^½ Å in mass-weighted distance, and give 0.32 eV to phonons, so the emission peaks at 1.39 eV. Of that relaxation, 0.13 eV is the correction for the cell's size, mostly for the ions' polarisation beyond it. The motion and its forces are only those within the cell. By the forces that set off that motion, the phonons' mean energy is 29 meV, and so the Huang–Rhys factor is 11. That makes the band 0.23 eV wide at half its height in the cold, and 0.32 eV at 300 K. The two states' parabolas cross 1.5 eV up, which is the classical barrier to capture without light. Any error in HSE06's gap passes into these energies.", "At a charge of +2, +1 and −1 at least one starting structure didn't settle, or rearranged the whole cell, and is left out. Where Yb has a partly filled d or f shell, its levels are less sure, since r²SCAN misplaces such a shell. Spin–orbit coupling is left out, though it is strong in the f shell of Yb."]}, "run_times": {"this_property": ["Our DFT code, r²SCAN single point, 2 runs (16 atoms): 11 s (20 k-points) and 24 s (120 k-points) on 4 vCPUs (AMD EPYC).", "Our DFT code, r²SCAN single point with band energies (16 atoms, 20 k-points, bands at 64 k-points): 11 s on 16 vCPUs (AMD EPYC).", "Our DFT code, r²SCAN single point with band energies (16 atoms, 20 k-points, bands at 20 k-points): 22 s on 4 vCPUs (AMD EPYC).", "Our DFT code, HSE06 single point with band energies (16 atoms, 24 k-points, bands at 2 k-points): 3.4 min on 16 vCPUs (AMD EPYC).", "Our DFT code, r²SCAN single point with band energies (16 atoms, 75 k-points, bands at 4 k-points): 19 s on 4 vCPUs (AMD EPYC).", "Our DFT code, r²SCAN DFPT Γ-point phonons, permittivity and Born charges with their ground state (16 atoms, 40 k-points, further k-points of its own for the field's response): 55 s on 16 vCPUs (AMD EPYC).", "pydefect, finite-size charge corrections, 9 runs: 2 to 4 s each on 4 vCPUs, summing to 24 s.", "Its runs, timed or not, include those on the perfect crystal, and any on an element, but not those behind its hull of competing phases."]}}